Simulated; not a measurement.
{"formula": "NbFe4Ga", "space_group": "F-43m", "property": "optical response and colour of a metal", "method": {"name": "r²SCAN", "program": "dft", "known_error": "In our tests on 21 metals, its reflectance near 633 nm missed the measured one by 4 percentage points in the median, but by 19 to 28 in copper, TiN and AuAl₂, and in an earlier test by 38 in VN."}, "notes": ["The spectrum is that of independent particles, without local fields or spin–orbit coupling. The free electrons' damping isn't calculated, but taken as 0.1 eV. The transitions between bands are smeared by 0.1 eV, and their lifetimes, which would smooth peaks and dips, are left out.", "A reflectance is a flat surface's at normal incidence, and the colour is that of its mirror reflection in daylight. They and ε are means over polarisations. The film is free-standing and has that mean ε, and the sunlight is AM1.5G. The sphere is far smaller than the wavelength, and a value for a range is a mean over photon energy. The dip is the lowest clear local minimum from 390 to 750 nm, and its place is only rough.", "These are the figures of the magnetic order that is given, and can change much with that order. The plasma energy and colour can be far off if the moments are false.", "The lowest plasmon is taken as the first energy at which ε₁ rises through zero with an ε₂ under 2, or under 5 if that zero is sharp. The strongest peak of energy loss can lie far higher. Over 8 eV ε₁ often grazes zero, so the plasmon can be many eV wide, and another zero could have counted. Its energy hasn't been tested against measurement.", "The remaining notes are on the crystal's structure and ground state.", "r²SCAN puts the magnetic metals Cr, Fe and Co too low in energy beside many of their compounds, so one that has been made can seem unstable, most of all where that element is among its competing phases.", "r²SCAN can give a metal moments that are too large, or that the real one lacks, and can choose the wrong order."], "structure": {"cell": {"a": 6.795}, "sites": [["Nb", "4a", 0, 0, 0], ["Fe", "16e", 0.6245, 0.6245, 0.6245], ["Ga", "4c", 0.25, 0.25, 0.25]], "relaxed_in": "r²SCAN", "starting_structure": "a calculated one from the Alexandria database"}, "values": {"unscreened_plasma_energy_of_free_electrons_eV": 2.85, "lowest_plasmon_eV": 16.8, "interband_onset_eV": null, "reflectance_percent": {"450 nm": 54, "550 nm": 58, "633 nm": 54, "650 nm": 55}, "permittivity_at_633_nm": {"ε1": 2.3, "ε2": 22}, "dip_in_reflectance": {"wavelength_nm": 620, "reflectance_percent": 53}, "interband_ε2": {"0.5 eV": 72, "0.75 eV": 60, "1 eV": 39, "1.25 eV": 38, "1.5 eV": 36, "2 eV": 22, "3 eV": 19, "5 eV": 9.9}, "colour_CIELAB": {"L*": 80, "a*": -3, "b*": 3, "C*": 4}, "sunlight_absorbed_by_an_opaque_piece_percent": 40, "daylight_through_a_10_nm_film_percent": 18, "absorption_of_a_small_sphere_in_water_um2_per_um3": {"400 to 700 nm": 12, "700 to 1350 nm": 3.8}, "mean_interband_ε2_from_800_to_2500_nm": 46}, "ground_state": {"method": "r²SCAN", "program": "dft", "energy_above_hull_meV_per_atom": 98, "magnetic_order": "ferrimagnetic"}, "notes_on_the_results": {"notes": ["The mean ε₁ first rises through zero at 0.56 eV, but with an ε₂ of 69 that is too damped to count as a plasmon. The lowest zero that is sharp, or has little loss, is the plasmon at 16.80 eV.", "Up to 8 eV, the mean ε₂ of the transitions between bands has a local peak of 6.2 at 7.4 eV. It is already over 1 at 0.3 eV, the lowest energy that is looked at, so no onset is given. A clear window, in which it stays under 1 just above the plasmon, is looked for only where the plasmon lies under 5 eV.", "The absorption of a small sphere of it in water has no strong, clear peak between 0.5 and 5 eV, but rises to 53 μm² per μm³ by 5 eV. The sphere's plasmon needs ε₁ near −3.5 and a small ε₂."]}, "run_times": {"this_property": ["r²SCAN single point with independent-particle optics (6 atoms, 10×10×10 k-mesh, 102 bands, k·p interpolation between the k-points, spin-polarised): 72 s on 4 vCPUs (AMD EPYC)."]}}